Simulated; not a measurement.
{"formula": "Co2P5O15", "space_group": "P2/c", "property": "altermagnetism and spin splitting", "method": {"name": "r²SCAN+U (U = 2.3 eV on Co)", "program": "dft", "known_error": "Its classing of a given order agreed with a second analysis for all 137 antiferromagnets in our tests, so it is as sure as the calculated order and structure."}, "notes": ["These values belong to the calculated collinear order, which may well not be the real one, and another order would have others.", "The remaining notes are on the crystal's structure and ground state.", "r²SCAN+U can choose the wrong magnetic order, or give one to a crystal that really has none."], "caution": "Some of these results are doubtful; see the notes after them.", "values": {"is_altermagnet": false, "largest_spin_moment_within_a_sphere_μB": 2.86, "best_other_order_less_best_altermagnet_meV_per_magnetic_atom": -2.4}, "structure": {"cell": {"a": 5.236, "b": 7.953, "c": 13.302, "beta": 106.39}, "sites": [["Co", "4g", 0.0764, 0.21, 0.4727], ["P", "2e", 0, 0.4267, 0.25], ["P", "4g", 0.3554, 0.3242, 0.8916], ["P", "4g", 0.5097, 0.018, 0.3593], ["O", "2f", 0.5, 0.099, 0.25], ["O", "4g", 0.0669, 0.3351, 0.1633], ["O", "4g", 0.1607, 0.3022, 0.9531], ["O", "4g", 0.2001, 0.0099, 0.5838], ["O", "4g", 0.2468, 0.4489, 0.7965], ["O", "4g", 0.3556, 0.125, 0.4115], ["O", "4g", 0.3586, 0.1546, 0.8253], ["O", "4g", 0.3636, 0.3679, 0.5531]], "relaxed_in": "r²SCAN+U (U = 2.3 eV on Co)", "starting_structure": "a calculated one from the Materials Project"}, "ground_state": {"method": "r²SCAN+U", "program": "dft", "energy_above_hull_meV_per_atom": 29, "magnetic_order": "antiferromagnetic", "kind_of_order_is_decided_in_this_method": false}, "notes_on_the_results": {"notes": ["In the calculated order, spins are opposed in all of the Co–Co pairs at 3.56 Å and in all at 4.77 Å. The real crystal's pattern can be another.", "It isn't an altermagnet, since an inversion takes one spin's atoms to the other's, which makes the two spins' bands the same at every k-point. Of the orders that were searched, the best altermagnet lies within 4 meV per Co of it, which is too close to rank. That compares the best order of each sort on the structure and k-points of the search's rougher runs, and so leaves out what each gains by relaxing.", "The remaining notes are on the crystal's structure and ground state.", "The magnetic order is undecided, since the lowest states are too close to rank with confidence.", "The ground state's Fermi level lies about 0.2 eV above a gap of about 0.5 eV, with 2 electrons between them for every 44 atoms, and about 0.2 eV below a gap of about 2.3 eV, with 2 holes between them for every 44 atoms. A functional without exact exchange, or a high symmetry, can spread out a carrier that the real crystal traps.", "The crystal comes out as a metal with its U, which suits insulators: a U favours moments, and an order of charges or orbitals that would open a gap can be missed."]}}